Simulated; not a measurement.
{"formula": "MnO", "space_group": "Fm-3m", "property": "vacancy", "of": {"defect": "Mn vacancy", "charge": 0}, "method": {"name": "r²SCAN+U (U = 1.7 eV on Mn) supercell, relaxed in a fixed cell", "program": "dft", "known_error": ""}, "notes": ["It is in an antiferromagnetic supercell of 100 atoms that repeats every 10.4 Å.", "With a U, the energy of elemental Mn has a shift that is fitted to measured formation enthalpies.", "In the compound the chemical potential of Mn is at most its element's, and wherever it is lower, the vacancy costs less by as much.", "Only the neutral defect was calculated, though in a crystal with a gap a charged one may cost less.", "The remaining notes are on the crystal's structure and ground state.", "In our tests on oxides of divalent Mn or Ni, the gap in r²SCAN with a U was mostly too narrow, by up to 1.8 eV.", "r²SCAN+U can choose the wrong magnetic order, or give one to a crystal that really has none."], "caution": "The crystal's structure or ground state is in some doubt; see the notes after the results.", "values": {"formation_energy_with_its_atom_put_in_its_element_eV": 2.66, "element_as": "Mn's fitted energy", "change_of_net_moment_muB": 3.0}, "structure": {"cell": {"a": 4.442}, "sites": [["Mn", "4a", 0, 0, 0], ["O", "4b", 0.5, 0.5, 0.5]], "relaxed_in": "r²SCAN+U (U = 1.7 eV on Mn)", "starting_structure": "a measured one from the Crystallography Open Database"}, "ground_state": {"method": "r²SCAN+U", "program": "dft", "energy_above_hull_meV_per_atom": 0, "magnetic_order": "antiferromagnetic"}, "notes_on_the_results": {"notes": ["Relaxing moves the nearest atoms: 6 O by 0.12 to 0.33 Å outwards.", "The crystal's gap in r²SCAN+U is 2.09 eV, and the vacancy leaves 2.0 empty states in it, about 1.3 eV above the valence band. Its filled levels lie up to about 0.1 eV above the valence band.", "If Mn's charge in the crystal is +2, as was assumed, its vacancy leaves two holes. A U can hold them on single atoms, so relaxations were started with them on chosen atoms, and with none chosen. In the lowest, they go mainly to 2 Mn at 4.4 Å from the empty site. The moment within those atoms' spheres is 3.3 μB, against 4.3 in the crystal. Every start ended in that state. No start put a lone hole on a single anion. Other placements may be lower.", "A learned potential (PET-OMat) gave DFT its first guess, and found no other low minimum by pushing the atoms around this vacancy. Three further starting structures for DFT had a new bond between two of the vacancy's anions, or one anion moved into the empty site. One of the second kind gave the lowest form. Also relaxed: the same site from its first guess, 0.03 eV higher (its largest move is O's 0.35 Å); the same site from a starting structure with bonded anions, 0.23 eV higher (its largest move is O's 0.35 Å); the same site from a starting structure with bonded anions, 0.26 eV higher (its largest move is O's 0.37 Å).", "The remaining notes are on the crystal's structure and ground state.", "The lowest calculated mixture of competing phases rests on the fitted energy of Mn, with which that metal's compounds are usually off by 0.1 eV for each of its atoms, and seldom by over 0.3. Alloys and other metal-rich compounds of Mn are left out in r²SCAN+U, and one of them might lower the mixture.", "In its magnetic order, a distortion strains the crystal by up to 1.4%, which is averaged out in the structure that is given."]}, "run_times": {"this_property": ["The learned potential PET-OMat, relaxations of a supercell with a vacancy (99 atoms, 1 defect position): 25 s on 16 vCPUs (AMD EPYC).", "r²SCAN+U relaxation in a fixed cell, 14 runs (2×2×2 k-mesh, spin-polarised): from 57 s (99 atoms, 5 steps) to 12 min (99 atoms, 11 steps) on 16 vCPUs, summing to 81 min.", "r²SCAN+U single point, 2 runs (4 atoms, spin-polarised): 5 s (200 k-points) and 7 s (675 k-points) on 4 vCPUs (Intel Xeon).", "r²SCAN+U single point, 2 runs (99 atoms, 3×3×3 k-mesh, spin-polarised): 5.9 to 7.0 min each on 16 vCPUs (Intel Xeon).", "Together these used 25 vCPU-hours.", "Its runs, timed or not, include those on the perfect crystal, but not any shared ones behind its element's energy."]}}